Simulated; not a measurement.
{"material": "amorphous Ti₀.₉Zr₀.₁O₂ on GaP", "family": "amorphous insulators on silicon, germanium and other cubic channels", "design": {"channel": "GaP", "host": "Ti", "guest": "Zr", "share": 0.1, "nitrogen": 0}, "what": "one periodic stack of amorphous Ti₀.₉Zr₀.₁O₂ and GaP(001), with two interfaces", "formula": "Ga48Ti36Zr4O92P40", "method": "A stack is periodic, with two abrupt interfaces on GaP(001), and has no native oxide, interlayer, hydrogen or fixed charge. Both of the channel's faces end in Ga. The insulator has just enough extra anions to take the electrons of the faces' cut bonds. The insulator was melted and quenched between the faces by the learned potential PET-MAD, with every mass set to 25 u, under restraints that keep the channel whole, its back bonds free of anions, the anions apart and the film unpolarised. Then r²SCAN relaxed it for up to about eight steps at one k-point, with the channel's inner planes held, and lined up the two sides by the potentials at their atoms. The insulator's edges are medians over 6 cells of the glass alone, which PET-MAD quenched and r²SCAN relaxed. They are from PBE0 with 1/ε∞ of exact exchange, in one snapshot of PET-MAD's zero-point and 300 K vibrations. The channel's edges are HSE06's at r²SCAN's lattice, with the valence edge raised as spin–orbit coupling raises r²SCAN's. The code is our DFT code, but for the channel's lattice and spin–orbit shift and the glass's ε∞, which are VASP's.", "check_against_measurements": {"summary": "This method failed its check, against internal photoemission from one group on 12 channels and photoemission from seven groups on silicon. Between channels, a change in the insulator's conduction edge over the channel's valence edge was 0.68 eV off (root mean square), where 0.5 was allowed and predicting no change gives 0.70. A change of insulator was 0.69 eV off for electrons, against 0.64, and 0.87 for holes, against 0.92. Without silica, both were about twice as far off as predicting no change. Against internal photoemission, the conduction edges of insulators other than silica lay 0.5 eV too low on silicon, on average, and 0.5 eV too high on germanium. Barriers for holes were 0.7 eV too high on average, and Al₂O₃'s and HfO₂'s on silicon 0.9 to 2.3 eV too high. Nine of the alloy channels weren't compared, SiGe among them. The channel's gap, which the barrier for electrons subtracts, is unchecked, as are the density, the permittivity and the bonds.", "properties": {}}, "caveats": ["The potential feels no long-range field, and it sets where the ions near the interface end up, and so the interface's dipole. Melting eight pairs again in r²SCAN moved their mean barriers by up to 0.7 eV, and the standard errors leave that out.", "A stack has a gap if r²SCAN gives it over 0.3 eV at its one k-point. The others are averaged in, and the mean is unsound if they are the majority.", "By our own rule, a cell is partly crystallised if its cations' strongest Bragg peak is over half a perfect crystal's. Glassy ones have 0.15 to 0.4 of it, and some lie between.", "The hybrid's gaps of these glasses can miss those of real films by about 2 eV either way. Silica's is 9.9 eV against a measured 8.9 (Afanas'ev and Stesmans, 2000)."], "this_stack": {"electron_barrier_ev": 0.28, "hole_barrier_ev": 2.319, "r2scan_gap_at_one_k_point_ev": 1.598}, "mean_of_all_stacks": {"electron_barrier_ev": 0.185, "hole_barrier_ev": 2.413, "percent_with_a_gap": 100.0}, "partly_crystallised": false, "strongest_bragg_peak_of_the_cations": 0.279, "mean_atom_of_the_channel_faces": {"bonds_to_insulator_anions": 2.0, "bonds_to_insulator_cations": 0.125, "bonds_along_the_face": 0.0, "share_with_under_four_bonds": 0.0}, "largest_force_left_ev_angstrom": 0.233, "quench_ps": 14.1, "structure_from_learned_potential": {"lattice_angstrom": [[10.9, 0.0, 0.0], [0.0, 10.9, 0.0], [0.0, 0.0, 30.876]], "sites_fractional": [["Ga", 0.0254, 0.0259, 0.4512], ["Ga", 0.2442, 0.25, 0.4387], ["Ga", 0.0039, 0.514, 0.4412], ["Ga", 0.2335, 0.7288, 0.4335], ["Ga", 0.5023, 0.0095, 0.443], ["Ga", 0.7346, 0.2334, 0.442], ["Ga", 0.4635, 0.4692, 0.4442], ["Ga", 0.7509, 0.7557, 0.4362], ["P", 0.1179, 0.3768, 0.397], ["P", 0.3725, 0.1235, 0.3971], ["P", 0.1217, 0.8834, 0.4], ["P", 0.3763, 0.6157, 0.3959], ["P", 0.621, 0.3755, 0.4009], ["P", 0.8793, 0.1212, 0.4022], ["P", 0.6185, 0.8798, 0.3969], ["P", 0.8762, 0.6275, 0.3953], ["Ga", 0.9964, 0.2487, 0.3542], ["Ga", 0.2495, 0.9992, 0.3534], ["Ga", 0.0011, 0.7539, 0.3533], ["Ga", 0.2463, 0.4964, 0.3523], ["Ga", 0.5003, 0.2496, 0.3541], ["Ga", 0.751, 0.0005, 0.3543], ["Ga", 0.4995, 0.7493, 0.3533], ["Ga", 0.7479, 0.4996, 0.3544], ["P", 0.125, 0.125, 0.3089], ["P", 0.375, 0.375, 0.3089], ["P", 0.125, 0.625, 0.3089], ["P", 0.375, 0.875, 0.3089], ["P", 0.625, 0.125, 0.3089], ["P", 0.875, 0.375, 0.3089], ["P", 0.625, 0.625, 0.3089], ["P", 0.875, 0.875, 0.3089], ["Ga", 0.0, 0.0, 0.2648], ["Ga", 0.25, 0.25, 0.2648], ["Ga", 0.0, 0.5, 0.2648], ["Ga", 0.25, 0.75, 0.2648], ["Ga", 0.5, 0.0, 0.2648], ["Ga", 0.75, 0.25, 0.2648], ["Ga", 0.5, 0.5, 0.2648], ["Ga", 0.75, 0.75, 0.2648], ["P", 0.125, 0.375, 0.2206], ["P", 0.375, 0.125, 0.2206], ["P", 0.125, 0.875, 0.2206], ["P", 0.375, 0.625, 0.2206], ["P", 0.625, 0.375, 0.2206], ["P", 0.875, 0.125, 0.2206], ["P", 0.625, 0.875, 0.2206], ["P", 0.875, 0.625, 0.2206], ["Ga", 0.0, 0.25, 0.1765], ["Ga", 0.25, 0.0, 0.1765], ["Ga", 0.0, 0.75, 0.1765], ["Ga", 0.25, 0.5, 0.1765], ["Ga", 0.5, 0.25, 0.1765], ["Ga", 0.75, 0.0, 0.1765], ["Ga", 0.5, 0.75, 0.1765], ["Ga", 0.75, 0.5, 0.1765], ["P", 0.125, 0.125, 0.1324], ["P", 0.375, 0.375, 0.1324], ["P", 0.125, 0.625, 0.1324], ["P", 0.375, 0.875, 0.1324], ["P", 0.625, 0.125, 0.1324], ["P", 0.875, 0.375, 0.1324], ["P", 0.625, 0.625, 0.1324], ["P", 0.875, 0.875, 0.1324], ["Ga", 0.9974, 0.0035, 0.0878], ["Ga", 0.2538, 0.2467, 0.0888], ["Ga", 0.0018, 0.5008, 0.0863], ["Ga", 0.2508, 0.7498, 0.0874], ["Ga", 0.5008, 0.9983, 0.0866], ["Ga", 0.7511, 0.2504, 0.088], ["Ga", 0.504, 0.497, 0.0896], ["Ga", 0.7536, 0.7497, 0.0872], ["P", 0.1301, 0.3691, 0.0438], ["P", 0.3806, 0.1283, 0.0441], ["P", 0.1228, 0.8777, 0.0456], ["P", 0.3819, 0.6229, 0.0451], ["P", 0.6206, 0.3677, 0.047], ["P", 0.8809, 0.1345, 0.0403], ["P", 0.627, 0.8714, 0.0396], ["P", 0.8836, 0.6338, 0.0415], ["Ga", 0.0369, 0.2325, 0.9948], ["Ga", 0.2458, 0.008, 0.0042], ["Ga", 0.9911, 0.7824, 0.9958], ["Ga", 0.281, 0.4722, 0.0042], ["Ga", 0.4849, 0.2591, 0.9928], ["Ga", 0.7685, 0.9922, 0.0005], ["Ga", 0.5309, 0.7091, 0.9995], ["Ga", 0.7495, 0.4943, 0.0084], ["Ti", 0.1221, 0.5532, 0.7147], ["Ti", 0.5366, 0.2068, 0.6803], ["Ti", 0.3818, 0.8419, 0.9214], ["O", 0.8996, 0.5931, 0.8161], ["O", 0.1276, 0.8514, 0.7299], ["O", 0.6942, 0.474, 0.539], ["O", 0.1182, 0.6263, 0.4611], ["O", 0.2544, 0.1345, 0.7909], ["O", 0.6635, 0.0533, 0.5613], ["O", 0.4703, 0.9438, 0.8874], ["O", 0.0269, 0.2805, 0.9359], ["O", 0.2221, 0.5194, 0.5357], ["O", 0.2671, 0.6448, 0.7142], ["Ti", 0.0224, 0.2484, 0.7233], ["Ti", 0.7686, 0.0923, 0.7074], ["Ti", 0.1772, 0.9988, 0.7672], ["Ti", 0.4083, 0.0996, 0.8946], ["O", 0.5542, 0.1757, 0.8708], ["O", 0.155, 0.0442, 0.5774], ["O", 0.9813, 0.3814, 0.8516], ["Zr", 0.1127, 0.1394, 0.9017], ["O", 0.9369, 0.4964, 0.5785], ["Ti", 0.7772, 0.9078, 0.796], ["O", 0.6321, 0.2748, 0.9587], ["Ti", 0.3865, 0.2208, 0.7755], ["O", 0.0927, 0.0965, 0.7302], ["O", 0.2091, 0.4976, 0.8678], ["O", 0.8269, 0.9534, 0.6772], ["Ti", 0.057, 0.5277, 0.8367], ["O", 0.5937, 0.0378, 0.7101], ["O", 0.4895, 0.7207, 0.9395], ["O", 0.7482, 0.7195, 0.5485], ["O", 0.7606, 0.5076, 0.8982], ["O", 0.3347, 0.8975, 0.9721], ["Ti", 0.5127, 0.9392, 0.7465], ["Ti", 0.7119, 0.7167, 0.6046], ["Zr", 0.0052, 0.7426, 0.7866], ["O", 0.9889, 0.2578, 0.5465], ["O", 0.6082, 0.128, 0.4661], ["O", 0.6546, 0.6413, 0.4631], ["O", 0.4695, 0.8334, 0.7008], ["Ti", 0.2919, 0.8066, 0.7101], ["O", 0.5305, 0.283, 0.5448], ["O", 0.0718, 0.7573, 0.9445], ["O", 0.8851, 0.8986, 0.9724], ["O", 0.2276, 0.779, 0.565], ["Ti", 0.4574, 0.9278, 0.6402], ["O", 0.3481, 0.3558, 0.4674], ["O", 0.335, 0.9249, 0.7564], ["O", 0.261, 0.7541, 0.8935], ["O", 0.0649, 0.8614, 0.6375], ["Ti", 0.617, 0.6143, 0.5173], ["Zr", 0.9539, 0.821, 0.6847], ["O", 0.4564, 0.0874, 0.6461], ["O", 0.109, 0.9076, 0.8131], ["O", 0.9288, 0.4518, 0.4888], ["O", 0.2483, 0.2665, 0.541], ["O", 0.7684, 0.0656, 0.7697], ["O", 0.7105, 0.1281, 0.6451], ["O", 0.0036, 0.9586, 0.8981], ["O", 0.1152, 0.5717, 0.7833], ["O", 0.4449, 0.1292, 0.9472], ["Ti", 0.9015, 0.2528, 0.8289], ["O", 0.38, 0.354, 0.8109], ["O", 0.0072, 0.7291, 0.533], ["O", 0.9889, 0.5515, 0.9018], ["O", 0.9473, 0.2764, 0.773], ["O", 0.6812, 0.2482, 0.7102], ["O", 0.8127, 0.2592, 0.8944], ["Ti", 0.1291, 0.8647, 0.8725], ["Ti", 0.3904, 0.8385, 0.5319], ["O", 0.8546, 0.7003, 0.6419], ["O", 0.7625, 0.314, 0.5916], ["O", 0.4748, 0.5167, 0.5009], ["Ti", 0.1411, 0.6294, 0.9175], ["O", 0.7989, 0.7656, 0.9114], ["O", 0.5074, 0.7326, 0.5416], ["O", 0.8664, 0.8128, 0.8343], ["O", 0.6213, 0.8622, 0.7816], ["O", 0.1186, 0.384, 0.7163], ["O", 0.8567, 0.4371, 0.6645], ["O", 0.4408, 0.9509, 0.4933], ["O", 0.9855, 0.6603, 0.7237], ["O", 0.1402, 0.1481, 0.471], ["O", 0.467, 0.4567, 0.8899], ["O", 0.5056, 0.1011, 0.7871], ["O", 0.4137, 0.2477, 0.7183], ["Ti", 0.6378, 0.178, 0.5243], ["O", 0.8853, 0.8547, 0.7534], ["Ti", 0.5896, 0.4146, 0.5865], ["O", 0.1392, 0.1053, 0.9709], ["O", 0.2037, 0.5494, 0.9597], ["Ti", 0.7328, 0.9919, 0.6096], ["Ti", 0.9395, 0.5477, 0.6327], ["O", 0.7302, 0.0335, 0.9407], ["Ti", 0.161, 0.6676, 0.5218], ["O", 0.6217, 0.8644, 0.6239], ["Ti", 0.8731, 0.3857, 0.5375], ["Ti", 0.118, 0.1627, 0.5352], ["Ti", 0.3342, 0.3881, 0.8662], ["Ti", 0.1956, 0.9035, 0.6033], ["O", 0.4299, 0.4542, 0.5821], ["O", 0.747, 0.0137, 0.8511], ["O", 0.0781, 0.7079, 0.8522], ["O", 0.635, 0.5778, 0.6114], ["Ti", 0.9007, 0.4044, 0.9179], ["O", 0.3896, 0.9261, 0.5865], ["O", 0.2837, 0.7592, 0.4898], ["O", 0.6381, 0.5873, 0.9763], ["O", 0.7281, 0.2664, 0.8156], ["O", 0.5852, 0.3373, 0.6438], ["O", 0.8617, 0.4163, 0.9729], ["Zr", 0.5885, 0.5746, 0.9102], ["Ti", 0.807, 0.6522, 0.8637], ["Ti", 0.6524, 0.129, 0.8192], ["O", 0.2896, 0.8835, 0.657], ["O", 0.8266, 0.8516, 0.4758], ["Ti", 0.7649, 0.3025, 0.6498], ["O", 0.9997, 0.9905, 0.5087], ["O", 0.8974, 0.2037, 0.6859], ["Ti", 0.9019, 0.8549, 0.5274], ["O", 0.7716, 0.2606, 0.5009], ["O", 0.8565, 0.9147, 0.5839], ["O", 0.2777, 0.2325, 0.8854], ["O", 0.0903, 0.5667, 0.6561], ["O", 0.3847, 0.3779, 0.9744], ["Ti", 0.6772, 0.1838, 0.9162], ["O", 0.6458, 0.6661, 0.8566], ["Ti", 0.3461, 0.4055, 0.5326], ["O", 0.2397, 0.9954, 0.8905], ["O", 0.0113, 0.1428, 0.8481], ["Ti", 0.8376, 0.9199, 0.9085]]}, "structure_after_r2scan": {"lattice_angstrom": [[10.9, 0.0, 0.0], [0.0, 10.9, 0.0], [0.0, 0.0, 30.876]], "sites_fractional": [["Ga", 0.0241, 0.0253, 0.4504], ["Ga", 0.2422, 0.2499, 0.4391], ["Ga", 0.0026, 0.5147, 0.4414], ["Ga", 0.2324, 0.7289, 0.4337], ["Ga", 0.4987, 0.0079, 0.4424], ["Ga", 0.7313, 0.2322, 0.4411], ["Ga", 0.4606, 0.4698, 0.4446], ["Ga", 0.7483, 0.7553, 0.4358], ["P", 0.1167, 0.3772, 0.3973], ["P", 0.3701, 0.1238, 0.3971], ["P", 0.1214, 0.8835, 0.3999], ["P", 0.3751, 0.616, 0.396], ["P", 0.6187, 0.3763, 0.4011], ["P", 0.8779, 0.1213, 0.4019], ["P", 0.6167, 0.8796, 0.3966], ["P", 0.8748, 0.6276, 0.3954], ["Ga", 0.9962, 0.2486, 0.354], ["Ga", 0.2488, 0.9989, 0.353], ["Ga", 0.0008, 0.7535, 0.3534], ["Ga", 0.2457, 0.4962, 0.3524], ["Ga", 0.4996, 0.2493, 0.3541], ["Ga", 0.7503, 0.0002, 0.3542], ["Ga", 0.4986, 0.7483, 0.353], ["Ga", 0.747, 0.4989, 0.3542], ["P", 0.125, 0.125, 0.3089], ["P", 0.375, 0.375, 0.3089], ["P", 0.125, 0.625, 0.3089], ["P", 0.375, 0.875, 0.3089], ["P", 0.625, 0.125, 0.3089], ["P", 0.875, 0.375, 0.3089], ["P", 0.625, 0.625, 0.3089], ["P", 0.875, 0.875, 0.3089], ["Ga", 0.0, 0.0, 0.2648], ["Ga", 0.25, 0.25, 0.2648], ["Ga", 0.0, 0.5, 0.2648], ["Ga", 0.25, 0.75, 0.2648], ["Ga", 0.5, 0.0, 0.2648], ["Ga", 0.75, 0.25, 0.2648], ["Ga", 0.5, 0.5, 0.2648], ["Ga", 0.75, 0.75, 0.2648], ["P", 0.125, 0.375, 0.2206], ["P", 0.375, 0.125, 0.2206], ["P", 0.125, 0.875, 0.2206], ["P", 0.375, 0.625, 0.2206], ["P", 0.625, 0.375, 0.2206], ["P", 0.875, 0.125, 0.2206], ["P", 0.625, 0.875, 0.2206], ["P", 0.875, 0.625, 0.2206], ["Ga", 0.0, 0.25, 0.1765], ["Ga", 0.25, 0.0, 0.1765], ["Ga", 0.0, 0.75, 0.1765], ["Ga", 0.25, 0.5, 0.1765], ["Ga", 0.5, 0.25, 0.1765], ["Ga", 0.75, 0.0, 0.1765], ["Ga", 0.5, 0.75, 0.1765], ["Ga", 0.75, 0.5, 0.1765], ["P", 0.125, 0.125, 0.1324], ["P", 0.375, 0.375, 0.1324], ["P", 0.125, 0.625, 0.1324], ["P", 0.375, 0.875, 0.1324], ["P", 0.625, 0.125, 0.1324], ["P", 0.875, 0.375, 0.1324], ["P", 0.625, 0.625, 0.1324], ["P", 0.875, 0.875, 0.1324], ["Ga", 0.0006, 0.9986, 0.0878], ["Ga", 0.2494, 0.2504, 0.0887], ["Ga", 0.0015, 0.502, 0.0862], ["Ga", 0.2519, 0.7476, 0.0877], ["Ga", 0.501, 0.9977, 0.0872], ["Ga", 0.7538, 0.2465, 0.0885], ["Ga", 0.5039, 0.4961, 0.09], ["Ga", 0.7533, 0.751, 0.0862], ["P", 0.1293, 0.3747, 0.042], ["P", 0.375, 0.1254, 0.0456], ["P", 0.1222, 0.8696, 0.0434], ["P", 0.3875, 0.6252, 0.0461], ["P", 0.6218, 0.364, 0.0464], ["P", 0.885, 0.1312, 0.0418], ["P", 0.6255, 0.8746, 0.039], ["P", 0.8872, 0.6363, 0.0402], ["Ga", 0.0364, 0.2282, 0.9962], ["Ga", 0.246, 0.0019, 0.0045], ["Ga", 0.9908, 0.784, 0.9897], ["Ga", 0.2843, 0.4803, 0.0043], ["Ga", 0.4781, 0.2644, 0.9993], ["Ga", 0.767, 0.9971, 0.0008], ["Ga", 0.5309, 0.7139, 0.998], ["Ga", 0.7529, 0.4949, 0.0102], ["Ti", 0.1164, 0.5551, 0.7106], ["Ti", 0.5192, 0.2118, 0.6807], ["Ti", 0.3823, 0.8358, 0.919], ["O", 0.8957, 0.5876, 0.813], ["O", 0.1227, 0.857, 0.731], ["O", 0.6888, 0.4729, 0.5368], ["O", 0.1163, 0.6278, 0.4611], ["O", 0.257, 0.1202, 0.7962], ["O", 0.6572, 0.0559, 0.5607], ["O", 0.4687, 0.9548, 0.8897], ["O", 0.0218, 0.2679, 0.9372], ["O", 0.2158, 0.5203, 0.5355], ["O", 0.2564, 0.6523, 0.7085], ["Ti", 0.0159, 0.2551, 0.7293], ["Ti", 0.7617, 0.0959, 0.7052], ["Ti", 0.1686, 0.9914, 0.7719], ["Ti", 0.4318, 0.1114, 0.902], ["O", 0.5637, 0.1825, 0.8719], ["O", 0.1491, 0.045, 0.5775], ["O", 0.9743, 0.4031, 0.8605], ["Zr", 0.1153, 0.1321, 0.9033], ["O", 0.9252, 0.4956, 0.5775], ["Ti", 0.7708, 0.9069, 0.7917], ["O", 0.6243, 0.3654, 0.9376], ["Ti", 0.3817, 0.2121, 0.7783], ["O", 0.0802, 0.1022, 0.7403], ["O", 0.1993, 0.4914, 0.8692], ["O", 0.819, 0.9571, 0.6742], ["Ti", 0.055, 0.5317, 0.8315], ["O", 0.5785, 0.0393, 0.7061], ["O", 0.494, 0.7175, 0.9374], ["O", 0.7455, 0.7198, 0.5478], ["O", 0.7902, 0.5326, 0.903], ["O", 0.3416, 0.9055, 0.9683], ["Ti", 0.5058, 0.9383, 0.7447], ["Ti", 0.6998, 0.7201, 0.6025], ["Zr", 0.9982, 0.7438, 0.7839], ["O", 0.9801, 0.2559, 0.5456], ["O", 0.6044, 0.1277, 0.4646], ["O", 0.6492, 0.6433, 0.4627], ["O", 0.4615, 0.8345, 0.6987], ["Ti", 0.2837, 0.8144, 0.7085], ["O", 0.5225, 0.2862, 0.5421], ["O", 0.0749, 0.7689, 0.9367], ["O", 0.8752, 0.8964, 0.9708], ["O", 0.2254, 0.7811, 0.565], ["Ti", 0.4531, 0.9397, 0.6404], ["O", 0.3453, 0.3565, 0.4678], ["O", 0.331, 0.9234, 0.7565], ["O", 0.2626, 0.7497, 0.8884], ["O", 0.0636, 0.8569, 0.6373], ["Ti", 0.6114, 0.6147, 0.5167], ["Zr", 0.9436, 0.8213, 0.6819], ["O", 0.4506, 0.1018, 0.6414], ["O", 0.1019, 0.8911, 0.8156], ["O", 0.9231, 0.4503, 0.4879], ["O", 0.2396, 0.2669, 0.54], ["O", 0.7588, 0.0667, 0.7664], ["O", 0.7127, 0.1341, 0.6435], ["O", 0.9892, 0.9698, 0.8968], ["O", 0.1149, 0.5789, 0.7795], ["O", 0.5036, 0.1513, 0.9519], ["Ti", 0.9048, 0.2712, 0.8349], ["O", 0.3731, 0.3458, 0.8128], ["O", 0.0037, 0.7302, 0.5325], ["O", 0.0239, 0.5259, 0.9335], ["O", 0.9574, 0.3084, 0.7795], ["O", 0.6666, 0.2492, 0.7086], ["O", 0.8115, 0.2651, 0.8931], ["Ti", 0.1173, 0.8532, 0.8802], ["Ti", 0.3879, 0.8397, 0.532], ["O", 0.8431, 0.7028, 0.6399], ["O", 0.7482, 0.3179, 0.5917], ["O", 0.4682, 0.5206, 0.5013], ["Ti", 0.1559, 0.6173, 0.9177], ["O", 0.7817, 0.7893, 0.9029], ["O", 0.5076, 0.7367, 0.5428], ["O", 0.8583, 0.8043, 0.8264], ["O", 0.6173, 0.8559, 0.7771], ["O", 0.1128, 0.3849, 0.7151], ["O", 0.8441, 0.441, 0.6643], ["O", 0.4376, 0.9524, 0.4935], ["O", 0.9807, 0.6634, 0.7202], ["O", 0.1363, 0.1487, 0.471], ["O", 0.451, 0.4697, 0.8878], ["O", 0.5092, 0.1004, 0.7876], ["O", 0.3982, 0.2408, 0.7202], ["Ti", 0.6291, 0.1778, 0.5227], ["O", 0.8821, 0.8591, 0.749], ["Ti", 0.5814, 0.4141, 0.5846], ["O", 0.1413, 0.1017, 0.9721], ["O", 0.254, 0.5886, 0.9599], ["Ti", 0.7309, 0.9955, 0.6085], ["Ti", 0.9263, 0.5483, 0.6312], ["O", 0.7352, 0.0633, 0.9439], ["Ti", 0.1583, 0.6694, 0.5217], ["O", 0.6161, 0.8709, 0.623], ["Ti", 0.8641, 0.3846, 0.536], ["Ti", 0.1107, 0.163, 0.5345], ["Ti", 0.3292, 0.385, 0.868], ["Ti", 0.1927, 0.9064, 0.6032], ["O", 0.4198, 0.4509, 0.5824], ["O", 0.7485, 0.0103, 0.8476], ["O", 0.0569, 0.6867, 0.8569], ["O", 0.6255, 0.5791, 0.6081], ["Ti", 0.9102, 0.4079, 0.9252], ["O", 0.3862, 0.9263, 0.5871], ["O", 0.2832, 0.7591, 0.49], ["O", 0.6428, 0.5932, 0.9791], ["O", 0.7357, 0.2682, 0.8141], ["O", 0.5725, 0.3429, 0.6436], ["O", 0.8492, 0.3886, 0.9782], ["Zr", 0.5982, 0.5506, 0.915], ["Ti", 0.7953, 0.6584, 0.8604], ["Ti", 0.6587, 0.1317, 0.8183], ["O", 0.2829, 0.9076, 0.6582], ["O", 0.8248, 0.8518, 0.4751], ["Ti", 0.7481, 0.3086, 0.6505], ["O", 0.9979, 0.9912, 0.5082], ["O", 0.8884, 0.21, 0.6926], ["Ti", 0.8997, 0.8568, 0.5265], ["O", 0.7643, 0.2591, 0.5005], ["O", 0.8538, 0.9187, 0.5827], ["O", 0.2925, 0.2214, 0.8914], ["O", 0.0795, 0.5622, 0.6527], ["O", 0.3751, 0.371, 0.9751], ["Ti", 0.6716, 0.2207, 0.92], ["O", 0.6375, 0.6401, 0.8564], ["Ti", 0.3393, 0.4052, 0.5324], ["O", 0.2244, 0.9793, 0.8929], ["O", 0.0202, 0.1615, 0.8488], ["Ti", 0.826, 0.9415, 0.9091]]}, "definitions": "The barrier for holes is the channel's valence edge less the insulator's, and that for electrons is the insulator's conduction edge less the channel's. By our own rule, the glass's valence edge passes over one filled level for every 20 anions, which in oxides usually puts it 0.2 to 0.7 eV under the highest, and with nitrogen can put it further. Its conduction edge passes over up to as many empty levels that are spread over fewer than ten atoms.", "run_times": ["r²SCAN and HSE06 on the channel's crystal in our DFT code (8 atoms): 15 s on 16 vCPUs (AMD EPYC).", "melt, quench and vibrations of the glass with PET-MAD, 6 runs (102 atoms): 1,871 to 3,181 s each on 4 vCPUs (AMD EPYC).", "r²SCAN relaxation of the glass in our DFT code, 6 runs (102 atoms): 281 to 571 s each on 16 vCPUs (AMD EPYC, Intel Xeon).", "levels of the glass in our DFT code, once with HSE06 and twice with dielectric-dependent PBE0, 6 runs (102 atoms): 290 to 470 s each on 16 vCPUs (AMD EPYC, Intel Xeon).", "melt and quench of the insulator on the channel with PET-MAD, 10 runs (220 atoms): 668 to 1,738 s each on 16 vCPUs (AMD EPYC, Intel Xeon).", "r²SCAN relaxation of the stack in our DFT code, 10 runs (220 atoms): 208 to 366 s each on 16 vCPUs (Intel Xeon)."]}